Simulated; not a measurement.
{"formula": "Ba2N", "space_group": "R-3m", "property": "surface energy and work function", "of": {"face": "(1 0 -1 1)", "termination": "Ba, with N at 0.91 Å beneath it as cut"}, "method": {"name": "r²SCAN+rVV10 on a slab", "program": "dft", "known_error": "In our r²SCAN tests, work functions were 0.2 eV too low on average and up to 0.7 (37 faces of 16 crystals), and five elements' mean surface energies within 21% of measurement; compounds' are untested."}, "notes": ["The surface stress is rough: in our test on one face of a metal, it went from 0.8 to 1.9 N/m with the mesh and the thickness.", "Layers, chains or molecules can stay where the learned potential left them, with forces under the limit, so the outer atoms' moves are unsure.", "The cut breaks 6.5 Ba–N (2.74 Å) bonds per nm², for the two new faces together.", "The slab is bare and stoichiometric. A learned potential (PET-OMat) chose its cut and starting positions, from which r²SCAN+rVV10 relaxed it. A reconstruction may have been missed, and no other thickness was tried."], "caution": "Some of these results are doubtful; see the notes after them.", "structure": {"cell": {"a": 3.98, "c": 22.764}, "sites": [["Ba", "6c", 0, 0, 0.2679], ["N", "3a", 0, 0, 0]], "relaxed_in": "r²SCAN+rVV10", "starting_structure": "a measured one from the Crystallography Open Database", "slab": {"atoms": 15, "thickness_A": 17.0, "surface_cell": {"a": 3.98, "b": 7.93, "gamma": 104.5}}}, "values": {"surface_energy_J_per_m2": 0.37, "work_function_eV": 2.21, "tensile_surface_stress_averaged_over_directions_N_per_m": 0.4, "outer_atoms_move_out_from_slab_middle_A": {"Ba": -0.12}}, "ground_state": {"method": "r²SCAN+rVV10", "program": "dft", "energy_above_hull_meV_per_atom": 0, "magnetic_order": "none"}, "notes_on_the_results": {"notes": ["Those differ slightly, which adds to the error of any difference between the runs, and can by itself fail a check."]}, "run_times": {"this_property": ["The learned potential PET-OMat, first guess at the structure, which DFT may not use (3 atoms): 11 s on 4 vCPUs (AMD EPYC).", "The learned potential PET-OMat, screening and relaxations of candidate slabs, 3 runs (at most 112 atoms): from 24 s (1 face) to 1.8 min (12 faces) on 16 vCPUs (AMD EPYC), summing to 2.7 min.", "r²SCAN+rVV10 relaxation in a fixed cell, 3 runs (cell with vacuum): from 5 s (6 atoms, 100 k-points, 6 steps) to 2.0 min (15 atoms, 50 k-points, 12 steps) on 16 vCPUs, summing to 2.8 min.", "r²SCAN+rVV10 single point (6 atoms, 196 k-points, cell with vacuum): 25 s on 4 vCPUs (Intel Xeon).", "r²SCAN+rVV10 single point (15 atoms, 98 k-points, cell with vacuum): 94 s on 16 vCPUs (Intel Xeon).", "r²SCAN+rVV10 single point, 3 runs (3 atoms): from 35 s (1,764 k-points) to 1.8 min (1,960 k-points) on 4 vCPUs (Intel Xeon), summing to 3.5 min.", "r²SCAN+rVV10 single point (15 atoms, 98 k-points, cell with vacuum): 31 s on 16 vCPUs (Intel Xeon).", "Together these used 2.3 vCPU-hours.", "These runs were for 3 cuts of its faces together."]}}